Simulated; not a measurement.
{"formula": "SrZn4", "space_group": "I4/mmm", "property": "orbital make-up of the electronic states", "method": {"name": "r²SCAN, with Löwdin's projections of the states", "program": "our DFT code", "known_error": "In our tests on 61 crystals, our DFT code and VASP agreed within 0.05 eV on a centre and 1 point on a share nine times in ten, but another choice of orbitals often changes a share by 10 to 60% of itself, and typically moves a centre by 0.1 eV, or by 0.3 for an early metal's d and 0.7 for a metal's p."}, "notes": ["Our DFT code projects the states on free atoms' orbitals, made orthogonal by Löwdin's method, and our own script averages over energy, so counts and shares are approximate.", "A shell's centre is the mean energy of the middle 80% of its filled states, over all its element's atoms, and its marks are the means around their 10% and 90% points. Its count includes its share of the bonds, so a formally empty shell has one too.", "In our tests against measurement (in arXiv:1505.05245 and arXiv:2007.11150), r²SCAN put the d states of Zn and Cd 1.6 to 3.2 eV too high.", "Energies are from the Fermi level, and states are counted down to −17 eV. A shell may have gaps between its marks, so its centre is a mean and needn't be a level. Weight in a distant band can pull a mark far out, and the centre too.", "Densities of states are of both spins, and are converged to about 5%, except beside narrow peaks and in dips. Those at the Fermi level are averaged over about 0.1 eV, so beside a steep edge they take in its tail.", "The empty d shell of Sr is projected on for the shares, and not for the counts.", "The d shell of Sr is wide enough to take in part of the neighbours' states, so its weight at the Fermi level can be too high."], "caution": "Some of these results are doubtful; see the notes after them.", "values": {"filled_shells": {"Zn 3d": {"electrons_per_atom": 10.0, "centre_eV": -7.36, "lower_mark_eV": -7.8, "upper_mark_eV": -6.9}}, "states_at_the_fermi_level_per_eV_per_atom": 0.48, "mean_states_per_eV_per_atom_in_ranges_from_the_fermi_level": {"−1.5 to 0 eV": 0.42, "−0.3 to 0 eV": 0.55, "0 to 0.3 eV": 0.45, "0 to 1.5 eV": 0.37}, "shares_at_the_fermi_level_percent": {"Sr 4d": 41, "Zn 3d": 1, "the rest": 58}, "states_at_the_fermi_level_per_eV_per_atom_of_its_element": {"Sr 4d": 0.97, "Zn 3d": 0.007}}, "structure": {"cell": {"a": 4.36, "c": 10.539}, "sites": [["Sr", "2a", 0, 0, 0], ["Zn", "4d", 0, 0.5, 0.25], ["Zn", "4e", 0, 0, 0.3769]], "relaxed_in": "r²SCAN", "starting_structure": "a calculated one from the Open Quantum Materials Database"}, "ground_state": {"method": "r²SCAN", "program": "our DFT code", "energy_above_hull_meV_per_atom": 18, "magnetic_order": "none"}, "notes_on_the_results": {"notes": ["Within 1.5 eV of the Fermi level the density of states, per eV and atom and averaged over about 0.1 eV, is highest (0.61) at −0.30 eV. It stays above half of that from −0.78 to +1.18 eV. Within 1.5 eV of the Fermi level it is lowest (0.26) at the upper end of that range.", "The rest of the states lies in shells that aren't named, such as most elements' outer s, or in no orbital, as between the atoms. At the Fermi level it is so large that the named shells are a poor description. Most metals' empty p shells aren't projected on, so their neighbours' counts and shares take in part of that weight."]}, "run_times": {"this_property": ["Our DFT code, r²SCAN single point with density of states, 2 runs (5 atoms, 9×9×9 k-mesh, 16×16×16 k-mesh for the density of states): 24 to 31 s each on 4 vCPUs (AMD EPYC).", "Of these, the runs added for the analysis of the shells (methods run: r²SCAN) used 96 vCPU-seconds.", "Of these, the runs added for the analysis of the Fermi level (methods run: r²SCAN) used 2.1 vCPU-minutes.", "A calculation may also rest on runs that weren't added for it."]}}